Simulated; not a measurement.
{"formula": "BaPtS3", "space_group": "P6_3/mmc", "property": "effective masses", "method": {"name": "r²SCAN without spin–orbit coupling or phonons, as the bare bands' conductivity masses, averaged over each edge's carriers at 300 K", "program": "The DFT code and BoltzTraP2 26.3.1"}, "notes": ["A carrier's mass is the harmonic mean over directions.", "The distance to the next band is the least at one k-point, among the states within 0.1 eV of the edge.", "Spin–orbit coupling on its heavy atoms can change the masses markedly.", "Coordinates of k are in the reciprocal axes of the conventional cell."], "caution": "Some of these results are doubtful; see the notes after them.", "structure": {"cell": {"a": 6.68, "c": 6.171}, "sites": [["Ba", "2c", "1/3", "2/3", 0.25], ["Pt", "2a", 0, 0, 0], ["S", "6h", 0.8412, 0.6824, 0.25]], "relaxed_in": "r²SCAN", "starting_structure": "a calculated one from the Open Quantum Materials Database"}, "values": {"electron_mass_mₑ": 0.46, "electron_masses_by_direction_mₑ": {"in the ab plane": 0.51, "along c": 0.38}, "electron_density_of_states_mass_mₑ": 1.5, "effective_density_of_conduction_states_at_300_K_per_cm3": 4.6e+19, "conduction_bottom_at": "near k = (0.5, 0, 0.34)", "distance_to_the_next_conduction_band_eV": 0.31, "hole_mass_mₑ": 1.3, "hole_masses_by_direction_mₑ": {"in the ab plane": 1.1, "along c": 2.1}, "hole_density_of_states_mass_mₑ": 1.6, "effective_density_of_valence_states_at_300_K_per_cm3": 5.3e+19, "valence_top_at": "Γ", "distance_to_the_next_valence_band_eV": 0.11}, "ground_state": {"method": "r²SCAN", "program": "dft", "energy_above_hull_meV_per_atom": 63, "magnetic_order": "none"}, "notes_on_the_results": {"notes": ["The gap of these bands, 0.93 eV, is well under HSE06's with spin–orbit coupling, 1.60, so their edges may be other states than the real ones, or have other shapes.", "The remaining notes are on the crystal's structure and ground state.", "At its size, the gap in r²SCAN is typically 20 to 40% too narrow, by our tests, and can be under half the real one."], "on_the_method": {"known_error": "These bands' gap is far from HSE06's, which our tests don't cover, and a light band's mass can then be off by a factor of two or more."}}, "run_times": {"this_property": ["r²SCAN single point with band energies, 2 runs (10 atoms, 5×5×5 k-mesh): 7 s (bands at 1 k-point) and 14 s (bands at 28 k-points) on 4 vCPUs (AMD EPYC).", "r²SCAN single point with band energies, 5 runs (10 atoms, 5×5×5 k-mesh): from 6 s (bands at 151 k-points) to 12 s (bands at 320 k-points) on 16 vCPUs (AMD EPYC), summing to 46 s.", "BoltzTraP2, band interpolation and Boltzmann transport (10 atoms, 8 bands, 487 irreducible k-points): 28 s on 4 vCPUs (AMD EPYC).", "Together these used 16 vCPU-minutes."]}}